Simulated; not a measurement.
{"material": "amorphous Ge₄₄Sb₁₉Se₃₇", "nominal_atomic_percent": {"Ge": 44.0, "Sb": 19.0, "Se": 37.0}, "how_its_cells_were_made": "A learned potential (a NEP) cooled 6 melts of about 100 atoms (starting temperature 1200 K) at 0.7 K/ps, under 0.3 GPa, and another, PET-MAD, annealed them. VASP, in r²SCAN+rVV10 without spin, then relaxed each glass's atoms and volume at 0 K. The melts were cooled under a load, which was chosen to bring six trial glasses near their measured densities. So fast a quench leaves more disorder than a real glass has, and the composition may really crystallise or unmix.", "cell": "Number 1 of 6. One cell's values scatter about the glass's.", "atoms_in_the_cell": {"Ge": 43, "Sb": 18, "Se": 36}, "structure": {"method": "A learned potential's quench, last relaxed in r²SCAN+rVV10 by our DFT code.", "cubic_cell_side_angstrom": 13.685, "positions_angstrom": {"Ge": [[12.58, 12.77, 3.91], [2.24, 7.27, 1.3], [1.68, 13.01, 10.42], [11.69, 3.36, 6.67], [9.94, 3.29, 4.92], [7.65, 0.61, 6.46], [5.24, 3.91, 12.26], [6.29, 9.77, 8.8], [11.22, 8.16, 0.91], [9.13, 1.89, 9.57], [5.11, 0.77, 9.15], [4.74, 10.34, 2.83], [1.49, 5.87, 6.62], [6.85, 6.27, 3.87], [13.13, 13.59, 11.71], [5.75, 13.64, 4.88], [9.77, 11.57, 7.12], [11.47, 1.9, 8.65], [12.13, 8.66, 5.28], [2.48, 0.41, 2.5], [3.16, 10.68, 12.8], [6.97, 2.92, 2.61], [7.47, 0.16, 8.85], [11.23, 6.08, 2.37], [5.01, 1.52, 11.5], [10.09, 13.05, 3.75], [0.21, 3.77, 3.74], [2.31, 6.43, 9.08], [8.51, 11.34, 4.93], [0.01, 0.26, 1.98], [7.9, 3.02, 6.21], [6.03, 7.22, 0.29], [13.24, 12.69, 6.37], [12.11, 2.19, 12.21], [13.04, 2.68, 1.7], [9.04, 8.95, 11.15], [8.19, 11.48, 9.09], [5.26, 6.94, 7.51], [13.28, 0.07, 8.73], [10.85, 10.21, 2.19], [2.92, 2.73, 1.7], [5.05, 3.75, 1.07], [3.13, 8.86, 5.68]], "Sb": [[10.75, 5.89, 11.18], [2.88, 5.16, 11.45], [5.74, 11.02, 5.28], [5.78, 4.85, 9.09], [2.29, 12.06, 6.08], [13.5, 6.35, 12.02], [2.56, 1.06, 12.24], [3.16, 0.92, 5.13], [6.71, 11.8, 13.3], [4.12, 12.36, 1.14], [4.09, 2.86, 7.87], [11.36, 4.28, 0.33], [3.63, 12.23, 8.66], [8.55, 4.35, 8.43], [1.97, 2.84, 9.98], [8.6, 3.27, 0.12], [10.28, 7.02, 6.9], [9.53, 5.85, 4.41]], "Se": [[13.46, 12.42, 0.14], [13.18, 8.61, 13.36], [6.78, 0.7, 12.84], [11.79, 12.37, 10.06], [0.85, 8.31, 6.53], [7.55, 4.69, 11.88], [9.87, 12.18, 1.41], [1.42, 10.71, 11.2], [12.02, 10.56, 7.05], [12.32, 5.53, 7.51], [6.94, 8.13, 10.56], [3.46, 8.31, 13.03], [6.37, 0.37, 2.63], [2.69, 9.11, 3.11], [4.47, 6.0, 1.88], [13.04, 10.49, 3.17], [10.14, 1.73, 3.09], [1.15, 3.73, 0.43], [0.06, 2.51, 5.8], [7.08, 8.3, 6.84], [9.05, 11.33, 11.4], [0.43, 7.68, 9.91], [3.8, 8.37, 8.8], [10.85, 8.28, 9.82], [7.85, 5.75, 1.64], [9.77, 1.47, 11.91], [9.26, 7.77, 13.23], [5.09, 11.24, 11.4], [10.22, 0.2, 6.49], [6.56, 9.16, 1.89], [6.07, 3.9, 4.86], [12.36, 3.64, 10.25], [13.32, 6.12, 3.63], [3.88, 6.39, 5.61], [9.53, 9.32, 4.03], [2.59, 3.92, 3.8]]}}, "density": {"method": "The volume that VASP's r²SCAN+rVV10 gave after the learned potential's quench.", "known_error": "It was about 4% under the measured density in 32 chalcogenide glasses and films.", "g_per_cm3": 5.29}, "thermal_conductivity": {"method": "Calculated by the harmonic theory of Allen and Feldman, in r²SCAN+rVV10 without spin, by our plane-wave PAW DFT code. That relaxed the cell's atoms again at its volume, to 0.003 eV/Å, and found its force constants by perturbation theory, at 300 eV and Γ. They were interpolated to 4×4×4 wavevectors. The long-ranged forces of the Born charges are left out in this cell, where the filled and empty levels at that k-point, which may be a defect's, lie within 0.5 eV, and the levels there are smeared by 0.05 eV. A mode's diffusivity sums its couplings to the others by the heat flux, and we gave that sum's delta function a Gaussian's standard deviation of 0.41 meV, which is four spacings of the lower half of the modes. The modes have Bose–Einstein statistics, and the structure is frozen at every temperature. Anharmonicity, the long free paths of sound waves, any electrons' heat and a film's interfaces are left out.", "known_error": "It usually reads low, and it failed its check on changes. For about 35 chalcogenide glasses and films at room temperature, it gave a median of about 0.75 of the measured value, and 0.6 to 1.15 for eight in ten. Most bulk selenides read about 0.7, as did Ge₂Sb₂Te₅, the best-measured film, while one laboratory's films and two Te-rich glasses mostly read high. It followed the changes among bulk Ge–Ga–Se glasses, but among like tellurides it did worse than assuming none. Other temperatures are unchecked, and many such glasses soften or crystallise below 600 K.", "at_300_k_w_per_m_k": 0.212, "along_x_y_and_z_at_300_k_w_per_m_k": [0.202, 0.218, 0.216], "by_temperature_w_per_m_k": {"100 K": 0.191, "150 K": 0.203, "200 K": 0.208, "250 K": 0.211, "300 K": 0.212, "400 K": 0.213, "500 K": 0.214, "600 K": 0.214}}, "run_times": ["r²SCAN+rVV10 relaxation, perturbation theory and Allen–Feldman sums in our DFT code (97 atoms): 852 s on 16 vCPUs (AMD EPYC)."]}